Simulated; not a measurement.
{"formula": "Tb2Co(SO4)2(TeO3)2", "space_group": "P-1", "property": "refractive index and optical absorption", "method": {"name": "r²SCAN+U by independent particles, moved to HSE06's gap, without excitons, local fields, phonons or spin–orbit coupling", "program": "our DFT code", "known_error": "We have no test on magnets or with 4f electrons held in the core, and in our tests on 54 other crystals with direct gaps over 1.2 eV, it missed the refractive index measured below the gap by 3% on average."}, "notes": ["In a magnet one shift for all transitions is crude, and those within an ion's own shell, which colour many such crystals, are missing. If p, d or f levels of Te form a band edge, spin–orbit coupling mixes them, which can brighten a weak or forbidden transition, though not one that parity forbids, and can shrink the spread between polarisations. The 4f electrons of Tb are held in the core, so every transition from or to them is missing, and the real crystal can absorb light below these onsets.", "The onsets share the error of HSE06's gap. In our tests on 44 magnetic insulators of 3d metals, HSE06 missed the measured gap, mostly an edge of absorption, by 0.7 eV on average, and was usually too wide.", "Coordinates of k are in the reciprocal axes of the conventional cell.", "The remaining notes are on the crystal's structure and ground state.", "Tb is calculated as trivalent, with its 4f electrons held in the core, so their moment and levels are left out. Its PAW file is pslibrary's, regenerated with an added f projector that was set by agreement with VASP.", "Tb's filled 4f level can really lie above the anions' bands, and narrow the gap greatly.", "VASP's runs for spin–orbit coupling didn't start from the ground state's filling of the orbitals, and with a U they may have ended in others.", "In our tests on oxides, the gap in r²SCAN with a U missed measured ones by 0.5 eV on average, and was about as often too wide as too narrow.", "The ground state's values with spin–orbit coupling are our DFT code's without it, plus the changes that VASP finds in r²SCAN+U, since our DFT code can't add it with our PAW files that hold 4f electrons in the core.", "r²SCAN+U can choose the wrong magnetic order, or give one to a crystal that really has none."], "caution": "The crystal's structure or ground state is in some doubt; see the notes after the results.", "structure": {"cell": {"a": 5.269, "b": 7.822, "c": 8.103, "alpha": 64.55, "beta": 72.84, "gamma": 85.87}, "sites": [["Tb", "2i", 0.0797, 0.251, 0.5181], ["Co", "1a", 0, 0, 0], ["Te", "2i", 0.4846, 0.727, 0.161], ["S", "2i", 0.2336, 0.7542, 0.7496], ["O", "2i", 0.0962, 0.593, 0.7558], ["O", "2i", 0.1288, 0.7745, 0.9292], ["O", "2i", 0.1785, 0.924, 0.5868], ["O", "2i", 0.2511, 0.5608, 0.3955], ["O", "2i", 0.2524, 0.9222, 0.1687], ["O", "2i", 0.2764, 0.1938, 0.7498], ["O", "2i", 0.4784, 0.2694, 0.2858]], "relaxed_in": "r²SCAN+U (U = 2.3 eV on Co)", "starting_structure": "a calculated one from the Materials Project"}, "values": {"refractive_index_at_long_wavelengths": 1.82, "electronic_permittivity": 3.3, "refractive_index_at_589_nm": 1.84, "refractive_index_at_589_nm_by_polarisation": {"at 30° from c": 1.79, "at 55° from b": 1.86, "at 23° from a": 1.88}, "birefringence_at_long_wavelengths": 0.083, "birefringence_at_589_nm": 0.092, "abbe_number": 44, "onset_of_direct_absorption_at_1_per_μm_eV": 5.2, "onset_above_band_gap_eV": 0.46, "onset_of_direct_absorption_at_10_per_μm_eV": 6.05, "direct_absorption_at_589_nm_per_μm": 0, "efficiency_of_an_ideal_solar_cell_0.5_μm_thick_by_direct_absorption_percent": 0.0}, "ground_state": {"method": "r²SCAN+U", "program": "our DFT code", "energy_above_hull_meV_per_atom": 0, "magnetic_order_without_4f_moments": "ferromagnetic", "kind_of_order_is_decided_in_this_method": false}, "notes_on_the_results": {"notes": ["Every transition is moved up by 1.08 eV, which makes the least direct gap 4.80 eV, as in HSE06. The band gap in HSE06 is 4.73 eV, and without phonons nothing is absorbed between the two.", "The transition across r²SCAN+U's least direct gap, at the zone-boundary point k = (0.5, 0, 0.5), is forbidden or nearly so: its Kane energy 2|p|²/m is under 0.01 eV. The first transition at that point whose mean Kane energy is 1 eV or more lies 1.54 eV higher.", "Direct absorption that is under 1 per μm, but can still matter in a thick piece, begins at the least direct gap of 4.80 eV.", "Some polarisation reaches 1 per μm at 5.15 eV, and at 5.79 eV all of them do, a spread of 0.64 eV. The first polarisation lies at 56° from b and the last at 17° from c, 72° apart.", "Up to 12 eV, the mean ε₂, smoothed, has peaks of 3.2 at 7.4 eV, 3.5 at 9.2 eV and 3.6 at 11.5 eV.", "The remaining notes are on the crystal's structure and ground state.", "The magnetic order is undecided, since the lowest states are too close to rank with confidence.", "The gap depends on the order: in r²SCAN+U and on the same k-points, another state, with opposed spins and no net moment, has a gap that is 0.06 eV wider."]}, "run_times": {"this_property": ["Our DFT code, HSE06 single point with band energies (21 atoms, 24 k-points, bands at 6 k-points, spin-polarised): 10 min on 16 vCPUs (AMD EPYC).", "Our DFT code, r²SCAN+U single point with independent-particle optics, 2 runs (21 atoms, 160 k-points, spin-polarised): 2.3 min (1 k-point for the optics, 52 empty bands) and 14 min (78 empty bands) on 16 vCPUs (AMD EPYC).", "Together these used 7.0 vCPU-hours."]}}